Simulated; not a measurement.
{"series": "A molecule breaks one of a surface atom's bonds (the etchant: HF; the surface: amorphous SiO₂ with 1.4 free OH per nm²; the site: 1; the bond: to OH; the atom's end groups: (OH); the atom's bonds to the solid: 3)", "what_changes": "the proton's relay", "about": "These values are gathered from the members' own records, and the series may have further members that aren't given here. A pair of members is compared in the methods that have both. The methods disagree on it if two put it in opposite orders, each by more than any stated margin, and it's otherwise too close to tell if one is within that margin. Signs are counted likewise. A percentage is null where the mean size is within the margin. Agreement between methods doesn't show that they're right.", "quantities": [{"quantity": "the barrier from the lowest earlier minimum on the surface to the saddle, in eV", "methods_and_checks": [{"for": ["HF", "H₂O", "NH₃"], "about": "Plane-wave PAW DFT on slabs in VASP 6.6.1, with no zero-point terms. A learned potential proposed the structures, r²SCAN+rVV10 converged them, and any other method is a single point on those. Where 17 saddles from the same search were set against experiments, mostly for small molecules on silicon and metals, r²SCAN+rVV10's energy from the gas was off by 0.38 eV on average (70% of their mean size), and too low in 16. Against seven measured activation energies of eliminations from silanes, halodisilanes and germanes in the gas, r²SCAN+rVV10 with zero-point terms was off by 0.18 eV on average (8%), and missed our mark on the changes between like reactions (0.28 eV off, or about 100% of their mean size). On those molecules ωB97M-V (7%) and CCSD(T) (5%) met our marks. The highest step of one atom's removal didn't predict the measured activation energies of eight whole etches of Si and SiO₂, and missed our mark. Three of those, all by halogens or their atoms, had a stage for which no path to a stable product was found, and the other five were off by 0.8 eV on average (about 80%). These checks, and any counts of repeated searches, are from calculations in our DFT code, another code. The quickest 26 of 28 steps that were searched afresh in both codes had the same sort of outcome, though in one a search found only a part of the path. Their r²SCAN+rVV10 barriers and other energies differed by a mean 0.018 eV (under 2%), and by at most 0.05 eV but for two reaction energies (0.13 and 0.28 eV), whose searches probably found different products. The other 2 weren't compared. RPBE has no dispersion term, so can put a state that dispersion binds, as it does a large adsorbed molecule, far too high. The methods' agreement is therefore also counted without it. A value “on a cluster” is a hybrid's on the slab, corrected to the named method on a cluster that is cut from it, and so isn't independent of that hybrid's."}, {"for": ["none"], "about": "Plane-wave PAW DFT on slabs in VASP 6.6.1, with no zero-point terms. A learned potential proposed the structures, r²SCAN+rVV10 converged them, and any other method is a single point on those. Where 17 saddles from the same search were set against experiments, mostly for small molecules on silicon and metals, r²SCAN+rVV10's energy from the gas was off by 0.38 eV on average (70% of their mean size), and too low in 16. Against seven measured activation energies of eliminations from silanes, halodisilanes and germanes in the gas, r²SCAN+rVV10 with zero-point terms was off by 0.18 eV on average (8%), and missed our mark on the changes between like reactions (0.28 eV off, or about 100% of their mean size). On those molecules ωB97M-V (7%) and CCSD(T) (5%) met our marks. The highest step of one atom's removal didn't predict the measured activation energies of eight whole etches of Si and SiO₂, and missed our mark. Three of those, all by halogens or their atoms, had a stage for which no path to a stable product was found, and the other five were off by 0.8 eV on average (about 80%). These checks, and any counts of repeated searches, are from calculations in our DFT code, another code. The quickest 26 of 28 steps that were searched afresh in both codes had the same sort of outcome, though in one a search found only a part of the path. Their r²SCAN+rVV10 barriers and other energies differed by a mean 0.018 eV (under 2%), and by at most 0.05 eV but for two reaction energies (0.13 and 0.28 eV), whose searches probably found different products. The other 2 weren't compared. RPBE has no dispersion term, so can put a state that dispersion binds, as it does a large adsorbed molecule, far too high. The methods' agreement is therefore also counted without it."}], "members": [{"member": "HF", "note": "Its own record lists a doubt. Its adsorbed state has a molecule bonded to another atom than the reacting one, and a rise from there includes any release of that. ", "r²SCAN+rVV10": 1.05, "HSE06-D3(BJ)": 1.05, "rev-vdW-DF2": 1.01, "RPBE": 0.99, "ωB97M-V on a cluster": 1.11}, {"member": "H₂O", "note": "Its own record lists a doubt.", "r²SCAN+rVV10": 0.61, "CCSD(T) on a cluster": 0.81, "HSE06-D3(BJ)": 0.76, "rev-vdW-DF2": 0.66, "RPBE": 0.83, "ωB97M-V on a cluster": 0.7}, {"member": "NH₃", "note": "Its own record lists a doubt.", "CCSD(T) on a cluster": 0.66, "HSE06-D3(BJ)": 0.76, "rev-vdW-DF2": 0.69, "RPBE": 0.73, "ωB97M-V on a cluster": 0.64}, {"member": "none", "note": "Its own record lists a doubt.", "HSE06-D3(BJ)": 1.2, "rev-vdW-DF2": 1.11, "RPBE": 1.05}]}, {"quantity": "the largest rise on the whole way from the reactants to the products, any desorption included, in eV", "methods_and_checks": [{"for": ["HF", "H₂O", "NH₃"], "about": "Plane-wave PAW DFT on slabs in VASP 6.6.1, with no zero-point terms. A learned potential proposed the structures, r²SCAN+rVV10 converged them, and any other method is a single point on those. Where 17 saddles from the same search were set against experiments, mostly for small molecules on silicon and metals, r²SCAN+rVV10's energy from the gas was off by 0.38 eV on average (70% of their mean size), and too low in 16. Against seven measured activation energies of eliminations from silanes, halodisilanes and germanes in the gas, r²SCAN+rVV10 with zero-point terms was off by 0.18 eV on average (8%), and missed our mark on the changes between like reactions (0.28 eV off, or about 100% of their mean size). On those molecules ωB97M-V (7%) and CCSD(T) (5%) met our marks. The highest step of one atom's removal didn't predict the measured activation energies of eight whole etches of Si and SiO₂, and missed our mark. Three of those, all by halogens or their atoms, had a stage for which no path to a stable product was found, and the other five were off by 0.8 eV on average (about 80%). These checks, and any counts of repeated searches, are from calculations in our DFT code, another code. The quickest 26 of 28 steps that were searched afresh in both codes had the same sort of outcome, though in one a search found only a part of the path. Their r²SCAN+rVV10 barriers and other energies differed by a mean 0.018 eV (under 2%), and by at most 0.05 eV but for two reaction energies (0.13 and 0.28 eV), whose searches probably found different products. The other 2 weren't compared. RPBE has no dispersion term, so can put a state that dispersion binds, as it does a large adsorbed molecule, far too high. The methods' agreement is therefore also counted without it. A value “on a cluster” is a hybrid's on the slab, corrected to the named method on a cluster that is cut from it, and so isn't independent of that hybrid's."}, {"for": ["none"], "about": "Plane-wave PAW DFT on slabs in VASP 6.6.1, with no zero-point terms. A learned potential proposed the structures, r²SCAN+rVV10 converged them, and any other method is a single point on those. Where 17 saddles from the same search were set against experiments, mostly for small molecules on silicon and metals, r²SCAN+rVV10's energy from the gas was off by 0.38 eV on average (70% of their mean size), and too low in 16. Against seven measured activation energies of eliminations from silanes, halodisilanes and germanes in the gas, r²SCAN+rVV10 with zero-point terms was off by 0.18 eV on average (8%), and missed our mark on the changes between like reactions (0.28 eV off, or about 100% of their mean size). On those molecules ωB97M-V (7%) and CCSD(T) (5%) met our marks. The highest step of one atom's removal didn't predict the measured activation energies of eight whole etches of Si and SiO₂, and missed our mark. Three of those, all by halogens or their atoms, had a stage for which no path to a stable product was found, and the other five were off by 0.8 eV on average (about 80%). These checks, and any counts of repeated searches, are from calculations in our DFT code, another code. The quickest 26 of 28 steps that were searched afresh in both codes had the same sort of outcome, though in one a search found only a part of the path. Their r²SCAN+rVV10 barriers and other energies differed by a mean 0.018 eV (under 2%), and by at most 0.05 eV but for two reaction energies (0.13 and 0.28 eV), whose searches probably found different products. The other 2 weren't compared. RPBE has no dispersion term, so can put a state that dispersion binds, as it does a large adsorbed molecule, far too high. The methods' agreement is therefore also counted without it."}], "members": [{"member": "HF", "note": "Its own record lists a doubt. Its adsorbed state has a molecule bonded to another atom than the reacting one, and a rise from there includes any release of that. ", "r²SCAN+rVV10": 1.07, "HSE06-D3(BJ)": 1.05, "rev-vdW-DF2": 1.01, "RPBE": 0.99, "ωB97M-V on a cluster": 1.11}, {"member": "H₂O", "note": "Its own record lists a doubt. It includes the relay's own desorption.", "r²SCAN+rVV10": 0.94, "CCSD(T) on a cluster": 0.81, "HSE06-D3(BJ)": 0.87, "rev-vdW-DF2": 0.87, "RPBE": 0.83, "ωB97M-V on a cluster": 0.82}, {"member": "NH₃", "note": "Its own record lists a doubt. It includes the relay's own desorption.", "CCSD(T) on a cluster": 0.89, "HSE06-D3(BJ)": 1.07, "rev-vdW-DF2": 1.08, "RPBE": 0.73, "ωB97M-V on a cluster": 0.97}, {"member": "none", "note": "Its own record lists a doubt.", "HSE06-D3(BJ)": 1.2, "rev-vdW-DF2": 1.11, "RPBE": 1.05}]}, {"quantity": "the saddle's energy from the gas, in eV", "methods_and_checks": [{"for": ["HF", "H₂O", "NH₃"], "about": "Plane-wave PAW DFT on slabs in VASP 6.6.1, with no zero-point terms. A learned potential proposed the structures, r²SCAN+rVV10 converged them, and any other method is a single point on those. Where 17 saddles from the same search were set against experiments, mostly for small molecules on silicon and metals, r²SCAN+rVV10's energy from the gas was off by 0.38 eV on average (70% of their mean size), and too low in 16. Against seven measured activation energies of eliminations from silanes, halodisilanes and germanes in the gas, r²SCAN+rVV10 with zero-point terms was off by 0.18 eV on average (8%), and missed our mark on the changes between like reactions (0.28 eV off, or about 100% of their mean size). On those molecules ωB97M-V (7%) and CCSD(T) (5%) met our marks. The highest step of one atom's removal didn't predict the measured activation energies of eight whole etches of Si and SiO₂, and missed our mark. Three of those, all by halogens or their atoms, had a stage for which no path to a stable product was found, and the other five were off by 0.8 eV on average (about 80%). These checks, and any counts of repeated searches, are from calculations in our DFT code, another code. The quickest 26 of 28 steps that were searched afresh in both codes had the same sort of outcome, though in one a search found only a part of the path. Their r²SCAN+rVV10 barriers and other energies differed by a mean 0.018 eV (under 2%), and by at most 0.05 eV but for two reaction energies (0.13 and 0.28 eV), whose searches probably found different products. The other 2 weren't compared. RPBE has no dispersion term, so can put a state that dispersion binds, as it does a large adsorbed molecule, far too high. The methods' agreement is therefore also counted without it. A value “on a cluster” is a hybrid's on the slab, corrected to the named method on a cluster that is cut from it, and so isn't independent of that hybrid's."}, {"for": ["none"], "about": "Plane-wave PAW DFT on slabs in VASP 6.6.1, with no zero-point terms. A learned potential proposed the structures, r²SCAN+rVV10 converged them, and any other method is a single point on those. Where 17 saddles from the same search were set against experiments, mostly for small molecules on silicon and metals, r²SCAN+rVV10's energy from the gas was off by 0.38 eV on average (70% of their mean size), and too low in 16. Against seven measured activation energies of eliminations from silanes, halodisilanes and germanes in the gas, r²SCAN+rVV10 with zero-point terms was off by 0.18 eV on average (8%), and missed our mark on the changes between like reactions (0.28 eV off, or about 100% of their mean size). On those molecules ωB97M-V (7%) and CCSD(T) (5%) met our marks. The highest step of one atom's removal didn't predict the measured activation energies of eight whole etches of Si and SiO₂, and missed our mark. Three of those, all by halogens or their atoms, had a stage for which no path to a stable product was found, and the other five were off by 0.8 eV on average (about 80%). These checks, and any counts of repeated searches, are from calculations in our DFT code, another code. The quickest 26 of 28 steps that were searched afresh in both codes had the same sort of outcome, though in one a search found only a part of the path. Their r²SCAN+rVV10 barriers and other energies differed by a mean 0.018 eV (under 2%), and by at most 0.05 eV but for two reaction energies (0.13 and 0.28 eV), whose searches probably found different products. The other 2 weren't compared. RPBE has no dispersion term, so can put a state that dispersion binds, as it does a large adsorbed molecule, far too high. The methods' agreement is therefore also counted without it."}], "members": [{"member": "HF", "note": "Its own record lists a doubt. Its adsorbed state has a molecule bonded to another atom than the reacting one, and a rise from there includes any release of that. ", "r²SCAN+rVV10": -0.42, "HSE06-D3(BJ)": -0.22, "rev-vdW-DF2": -0.3, "RPBE": 0.33, "ωB97M-V on a cluster": -0.19}, {"member": "H₂O", "note": "Its own record lists a doubt.", "r²SCAN+rVV10": -0.73, "CCSD(T) on a cluster": -0.34, "HSE06-D3(BJ)": -0.47, "rev-vdW-DF2": -0.58, "RPBE": 0.22, "ωB97M-V on a cluster": -0.49}, {"member": "NH₃", "note": "Its own record lists a doubt.", "r²SCAN+rVV10": -0.86, "CCSD(T) on a cluster": -0.62, "HSE06-D3(BJ)": -0.67, "rev-vdW-DF2": -0.76, "RPBE": -0.05, "ωB97M-V on a cluster": -0.7}, {"member": "none", "note": "Its own record lists a doubt.", "r²SCAN+rVV10": 0.48, "HSE06-D3(BJ)": 0.62, "rev-vdW-DF2": 0.51, "RPBE": 0.87}], "agreement": {"margin": 0.03, "all methods but RPBE and ωB97M-V on a cluster and CCSD(T) on a cluster": {"on_each_member's_sign": {"agree": 4, "disagree": 0}, "on_each_pair's_order": {"agree": 6, "disagree": 0}}, "all methods": {"on_each_member's_sign": {"agree": 2, "disagree": 2}, "on_each_pair's_order": {"agree": 6, "disagree": 0}}, "HSE06-D3(BJ) against r²SCAN+rVV10": {"on_each_member's_sign": {"agree": 4, "disagree": 0}, "on_each_pair's_order": {"agree": 6, "disagree": 0}, "mean_difference": 0.197, "mean_absolute_difference_as_percent_of_the_mean_size": 31.7, "mean_absolute_difference_in_changes_between_members_as_percent_of_their_mean_size": 8.5}, "rev-vdW-DF2 against r²SCAN+rVV10": {"on_each_member's_sign": {"agree": 4, "disagree": 0}, "on_each_pair's_order": {"agree": 6, "disagree": 0}, "mean_difference": 0.1, "mean_absolute_difference_as_percent_of_the_mean_size": 16.1, "mean_absolute_difference_in_changes_between_members_as_percent_of_their_mean_size": 8.8}, "RPBE against r²SCAN+rVV10": {"on_each_member's_sign": {"agree": 2, "disagree": 2}, "on_each_pair's_order": {"agree": 6, "disagree": 0}, "mean_difference": 0.725, "mean_absolute_difference_as_percent_of_the_mean_size": 116.5, "mean_absolute_difference_in_changes_between_members_as_percent_of_their_mean_size": 40.2}, "ωB97M-V on a cluster against r²SCAN+rVV10": {"on_each_member's_sign": {"agree": 3, "disagree": 0}, "on_each_pair's_order": {"agree": 3, "disagree": 0}, "mean_difference": 0.21, "mean_absolute_difference_as_percent_of_the_mean_size": 31.3, "mean_absolute_difference_in_changes_between_members_as_percent_of_their_mean_size": 18.2}, "CCSD(T) on a cluster against r²SCAN+rVV10": {"on_each_member's_sign": {"agree": 2, "disagree": 0}, "on_each_pair's_order": {"agree": 1, "disagree": 0}, "mean_difference": 0.315, "mean_absolute_difference_as_percent_of_the_mean_size": 39.6, "mean_absolute_difference_in_changes_between_members_as_percent_of_their_mean_size": 115.4}}}, {"quantity": "the adsorption energy, in eV"}, {"quantity": "the reaction energy, in eV", "methods_and_checks": [{"for": ["HF", "H₂O", "NH₃"], "about": "Plane-wave PAW DFT on slabs in VASP 6.6.1, with no zero-point terms. A learned potential proposed the structures, r²SCAN+rVV10 converged them, and any other method is a single point on those. Where 17 saddles from the same search were set against experiments, mostly for small molecules on silicon and metals, r²SCAN+rVV10's energy from the gas was off by 0.38 eV on average (70% of their mean size), and too low in 16. Against seven measured activation energies of eliminations from silanes, halodisilanes and germanes in the gas, r²SCAN+rVV10 with zero-point terms was off by 0.18 eV on average (8%), and missed our mark on the changes between like reactions (0.28 eV off, or about 100% of their mean size). On those molecules ωB97M-V (7%) and CCSD(T) (5%) met our marks. The highest step of one atom's removal didn't predict the measured activation energies of eight whole etches of Si and SiO₂, and missed our mark. Three of those, all by halogens or their atoms, had a stage for which no path to a stable product was found, and the other five were off by 0.8 eV on average (about 80%). These checks, and any counts of repeated searches, are from calculations in our DFT code, another code. The quickest 26 of 28 steps that were searched afresh in both codes had the same sort of outcome, though in one a search found only a part of the path. Their r²SCAN+rVV10 barriers and other energies differed by a mean 0.018 eV (under 2%), and by at most 0.05 eV but for two reaction energies (0.13 and 0.28 eV), whose searches probably found different products. The other 2 weren't compared. RPBE has no dispersion term, so can put a state that dispersion binds, as it does a large adsorbed molecule, far too high. The methods' agreement is therefore also counted without it. A value “on a cluster” is a hybrid's on the slab, corrected to the named method on a cluster that is cut from it, and so isn't independent of that hybrid's. A relay comes back unchanged, so it can't change this energy. Any differences here only show which forms of the surface and the product each case's search found."}, {"for": ["none"], "about": "Plane-wave PAW DFT on slabs in VASP 6.6.1, with no zero-point terms. A learned potential proposed the structures, r²SCAN+rVV10 converged them, and any other method is a single point on those. Where 17 saddles from the same search were set against experiments, mostly for small molecules on silicon and metals, r²SCAN+rVV10's energy from the gas was off by 0.38 eV on average (70% of their mean size), and too low in 16. Against seven measured activation energies of eliminations from silanes, halodisilanes and germanes in the gas, r²SCAN+rVV10 with zero-point terms was off by 0.18 eV on average (8%), and missed our mark on the changes between like reactions (0.28 eV off, or about 100% of their mean size). On those molecules ωB97M-V (7%) and CCSD(T) (5%) met our marks. The highest step of one atom's removal didn't predict the measured activation energies of eight whole etches of Si and SiO₂, and missed our mark. Three of those, all by halogens or their atoms, had a stage for which no path to a stable product was found, and the other five were off by 0.8 eV on average (about 80%). These checks, and any counts of repeated searches, are from calculations in our DFT code, another code. The quickest 26 of 28 steps that were searched afresh in both codes had the same sort of outcome, though in one a search found only a part of the path. Their r²SCAN+rVV10 barriers and other energies differed by a mean 0.018 eV (under 2%), and by at most 0.05 eV but for two reaction energies (0.13 and 0.28 eV), whose searches probably found different products. The other 2 weren't compared. RPBE has no dispersion term, so can put a state that dispersion binds, as it does a large adsorbed molecule, far too high. The methods' agreement is therefore also counted without it. A relay comes back unchanged, so it can't change this energy. Any differences here only show which forms of the surface and the product each case's search found."}], "members": [{"member": "HF", "note": "Its own record lists a doubt. Its adsorbed state has a molecule bonded to another atom than the reacting one, and a rise from there includes any release of that. ", "r²SCAN+rVV10": -0.4, "HSE06-D3(BJ)": -0.36, "rev-vdW-DF2": -0.36, "RPBE": -0.43, "ωB97M-V on a cluster": -0.38}, {"member": "H₂O", "note": "Its own record lists a doubt.", "r²SCAN+rVV10": -0.4, "CCSD(T) on a cluster": -0.39, "HSE06-D3(BJ)": -0.36, "rev-vdW-DF2": -0.36, "RPBE": -0.44, "ωB97M-V on a cluster": -0.37}, {"member": "NH₃", "note": "Its own record lists a doubt.", "r²SCAN+rVV10": -0.4, "CCSD(T) on a cluster": -0.39, "HSE06-D3(BJ)": -0.36, "rev-vdW-DF2": -0.36, "RPBE": -0.43, "ωB97M-V on a cluster": -0.38}, {"member": "none", "note": "Its own record lists a doubt.", "r²SCAN+rVV10": -0.4, "HSE06-D3(BJ)": -0.36, "rev-vdW-DF2": -0.36, "RPBE": -0.43}], "agreement": {"margin": 0.03, "all methods but RPBE and ωB97M-V on a cluster and CCSD(T) on a cluster": {"on_each_member's_sign": {"agree": 4, "disagree": 0}, "on_each_pair's_order": {"agree": 0, "disagree": 0, "too_close_to_tell": 6}}, "all methods": {"on_each_member's_sign": {"agree": 4, "disagree": 0}, "on_each_pair's_order": {"agree": 0, "disagree": 0, "too_close_to_tell": 6}}, "HSE06-D3(BJ) against r²SCAN+rVV10": {"on_each_member's_sign": {"agree": 4, "disagree": 0}, "on_each_pair's_order": {"agree": 0, "disagree": 0, "too_close_to_tell": 6}, "mean_difference": 0.04, "mean_absolute_difference_as_percent_of_the_mean_size": 10.0, "mean_absolute_difference_in_changes_between_members_as_percent_of_their_mean_size": null}, "rev-vdW-DF2 against r²SCAN+rVV10": {"on_each_member's_sign": {"agree": 4, "disagree": 0}, "on_each_pair's_order": {"agree": 0, "disagree": 0, "too_close_to_tell": 6}, "mean_difference": 0.04, "mean_absolute_difference_as_percent_of_the_mean_size": 10.0, "mean_absolute_difference_in_changes_between_members_as_percent_of_their_mean_size": null}, "RPBE against r²SCAN+rVV10": {"on_each_member's_sign": {"agree": 4, "disagree": 0}, "on_each_pair's_order": {"agree": 0, "disagree": 0, "too_close_to_tell": 6}, "mean_difference": -0.0325, "mean_absolute_difference_as_percent_of_the_mean_size": 8.1, "mean_absolute_difference_in_changes_between_members_as_percent_of_their_mean_size": null}, "ωB97M-V on a cluster against r²SCAN+rVV10": {"on_each_member's_sign": {"agree": 3, "disagree": 0}, "on_each_pair's_order": {"agree": 0, "disagree": 0, "too_close_to_tell": 3}, "mean_difference": 0.0233, "mean_absolute_difference_as_percent_of_the_mean_size": 5.8, "mean_absolute_difference_in_changes_between_members_as_percent_of_their_mean_size": null}, "CCSD(T) on a cluster against r²SCAN+rVV10": {"on_each_member's_sign": {"agree": 2, "disagree": 0}, "on_each_pair's_order": {"agree": 0, "disagree": 0, "too_close_to_tell": 1}, "mean_difference": 0.01, "mean_absolute_difference_as_percent_of_the_mean_size": 2.5, "mean_absolute_difference_in_changes_between_members_as_percent_of_their_mean_size": null}}}]}